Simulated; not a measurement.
{"material": "VH₂ on InGaAs₂(001)", "family": "metallic compounds on III–V and II–VI semiconductors", "design": {"semiconductor": "InGaAs2", "face": "(001)", "contact": "VH2"}, "name": "VH₂ on InGaAs₂(001)", "semiconductor": "InGaAs2", "semiconductor_face": "(001)", "contact": "VH2", "contact_structure": "relaxed from COD 1538936", "contact_space_group": "Fm-3m", "spin": "none, so any magnetic order is left out", "terminating_element": null, "segregated_element": null, "method": "Periodic cells of alternating semiconductor and contact, each with two interfaces and its own orientation of the contact, which takes the strain. The learned potential PET-MAD chose each cell's endings and arrangement. Our DFT code then relaxed all but the semiconductor's middle in r²SCAN (PAW, 480 eV). A barrier joins r²SCAN's Fermi level to the bulk's HSE06 band edges through the electrostatic potential in that middle, with spin–orbit coupling in the valence edge. It and the interface energy are means of the cell's two interfaces. The interface energy is against the bulk semiconductor and the strained contact, whose strain energy is the learned potential's, at the chemical potentials given, which are in the middle of any range that is left free, and against the pure element for any added atoms. That with no reservoir has each cell at the potentials that favour it least, of those that the two crystals allow with the difference between the two mixed elements held as given. A relaxation has settled once its forces are under 0.12 eV/Å and the next step promises under 0.03 eV, or once they are under 0.35 eV/Å and two steps have gained under 0.03 eV.", "check_against_measurements": {"summary": "This method failed its comparison with measurements on such contacts. Against 47 published barriers of cleanly laid contacts on III–V crystals, nearly all pure metals and two on an antimony-covered face, it was 0.30 eV off (root mean square), and 0.19 eV too low on average. The difference between two contacts on one crystal was 0.22 eV off, which is worse than the 0.17 eV of predicting none, though the difference between two semiconductors under one metal did beat that. These compounds, the ordered alloys and interface energies are unchecked. So these values are this method's, and aren't known to be a real contact's.", "properties": {}}, "notes": ["arsenic's chemical potential is against its layers as r²SCAN relaxed them, which lie much further apart than in grey arsenic", "every interface is clean and at 0 K; the search lets the outer 3 to 4 Å of each crystal mix, which for a reactive metal can take up most or all of the contact, as that may be only 11 Å thick", "the search is short and can miss the lowest arrangement, and the barriers have no image lowering or band bending", "the k-mesh is shifted to leave out the zone's centre, so states at a band's very edge aren't sampled; a negative barrier means that the Fermi level lies in the band, and its size is rough", "VASP supplied the band edges' small steps from the k-mesh to the true extrema, and the spin–orbit shift", "the two mixed elements' chemical potentials differ as the energies of formation of InAs and GaAs do, or as nearly as the contact allows", "InGaAs₂ is an ordered crystal, which stands for the alloy with equal parts"], "caution": "Some of these results are doubtful; see the notes after them.", "electron_barrier_eV": -0.21, "hole_barrier_eV": 0.73, "hse06_band_gap_eV": 0.52, "interface_energy_J_per_m2": 1.19, "interface_energy_with_no_reservoir_J_per_m2": 1.73, "values_are": "means over the cells", "cells_without_a_result": 0, "barrier_standard_error_eV": 0.08, "barrier_standard_error_is": "from these cells' scatter", "chemical_potentials_against_the_elements_eV": {"In": -0.36, "Ga": -0.49, "As": -0.36, "V": -0.35, "H": -0.18}, "cells": [{"contact_face": "(100)", "contact_strains_percent": [-0.8, -0.8], "area_angstrom2": 69.0, "formula": "H96As37Ga16In16V57", "electron_barrier_eV": -0.37, "hole_barrier_eV": 0.89, "interface_energy_J_per_m2": 1.11, "rough_electron_barriers_at_the_semiconductors_upper_and_lower_faces_from_the_field_in_its_middle_eV": [-0.47, -0.27], "k_mesh": [4, 4, 1], "largest_force_eV_per_angstrom": 0.105, "relaxation_settled": true, "thickest_mixed_layer_angstrom": 0.1, "contact_atoms": 153, "contact_atoms_over_3.6_angstrom_from_the_semiconductors": 102, "structure_from_the_learned_potential": {"lattice_angstrom": [[8.308, 0.0, 0.0], [0.0, 8.308, 0.0], [2.052, -2.024, 39.742]], "species": ["H", "H", "H", "H", "H", "H", "H", "H", "H", "H", "H", "H", "H", "H", "H", "H", "V", "V", "V", "V", "V", "V", "V", "V", "H", "H", "H", "H", "H", "H", "H", "H", "H", "H", "H", "H", "H", "H", "H", "V", "V", "V", "V", "V", "V", "V", "V", "H", "As", "As", "As", "As", "As", "In", "In", "In", "In", "As", "As", "As", "As", "Ga", "Ga", "Ga", "Ga", "As", "As", "As", "As", "In", "In", "In", "In", "As", "As", "As", "As", "Ga", "Ga", "Ga", "Ga", "As", "As", "As", "As", "In", "In", "In", "In", "As", "As", "As", "As", "Ga", "Ga", "Ga", "Ga", "As", "As", "As", "As", "In", "In", "In", "In", "As", "As", "As", "As", "Ga", "Ga", "Ga", "Ga", "As", "As", "As", "V", "As", "H", "H", "V", "V", "V", "V", "V", "V", "V", "V", "H", "H", "H", "H", "H", "H", "H", "H", "H", "H", "H", "H", "H", "H", "V", "V", "V", "V", "V", "V", "V", "V", "H", "H", "H", "H", "H", "H", "H", "H", "H", "H", "H", "H", "H", "H", "H", "H", "V", "V", "V", "V", "V", "V", "V", "V", "H", "H", "H", "H", "H", "H", "H", "H", "H", "H", "H", "H", "H", "H", "H", "H", "V", "V", "V", "V", "V", "V", "V", "V", "H", "H", "H", "H", "H", "H", "H", "H", "H", "H", "H", "H", "H", "H", "H", "H", "V", "V", "V", "V", "V", "V", "V", "V"], "cartesian_positions_angstrom": [[5.162, 0.989, -16.8], [5.157, 3.088, -16.794], [3.096, 3.081, -16.796], [3.098, 1.002, -16.796], [3.093, 5.164, -16.786], [5.154, 5.16, -16.787], [5.155, 7.227, -16.784], [3.093, 7.229, -16.781], [7.237, 7.227, -16.765], [1.009, 7.231, -16.76], [1.005, 5.166, -16.758], [1.01, 1.015, -16.758], [7.24, 1.013, -16.754], [1.011, 3.073, -16.756], [7.236, 3.072, -16.75], [7.23, 5.157, -16.753], [2.08, 4.119, -15.74], [2.071, 8.286, -15.739], [6.18, 8.268, -15.735], [4.162, 2.059, -15.739], [6.142, 4.105, -15.721], [4.132, 6.186, -15.723], [8.268, 6.204, -15.695], [8.283, 2.042, -15.644], [3.167, 3.139, -14.722], [5.079, 0.926, -14.707], [3.146, 0.959, -14.698], [3.09, 7.241, -14.686], [1.022, 5.169, -14.672], [7.111, 3.015, -14.661], [5.156, 7.231, -14.66], [1.012, 7.241, -14.655], [7.19, 5.182, -14.644], [1.124, 3.012, -14.64], [7.113, 1.092, -14.649], [1.125, 1.088, -14.637], [3.104, 5.13, -14.656], [7.211, 7.225, -14.633], [5.142, 5.121, -14.638], [8.261, 4.036, -13.769], [8.272, 0.07, -13.753], [5.848, 2.151, -13.685], [2.065, 6.204, -13.63], [2.314, 2.065, -13.565], [6.161, 6.202, -13.553], [4.101, 8.226, -13.518], [4.159, 4.048, -13.512], [4.116, 2.278, -12.937], [4.098, 6.165, -12.228], [6.376, 0.105, -12.139], [1.828, 0.014, -12.114], [1.768, 4.111, -12.112], [6.458, 4.059, -12.1], [6.24, 6.27, -10.312], [2.055, 2.072, -10.323], [6.238, 2.067, -10.259], [2.107, 6.241, -10.223], [4.13, 2.086, -8.727], [8.3, 6.231, -8.693], [8.322, 2.074, -8.692], [4.196, 6.246, -8.623], [0.006, -0.002, -7.295], [8.312, 4.156, -7.299], [4.16, 0.019, -7.271], [4.161, 4.157, -7.276], [6.243, 8.317, -5.941], [6.242, 4.146, -5.943], [2.077, 0.003, -5.941], [2.078, 4.151, -5.945], [6.231, 6.231, -4.323], [6.231, 2.077, -4.323], [2.077, 6.231, -4.323], [2.077, 2.077, -4.323], [0.0, 6.231, -2.726], [8.308, 2.077, -2.726], [4.154, 6.231, -2.726], [4.154, 2.077, -2.726], [0.0, 0.0, -1.363], [8.308, 4.154, -1.363], [4.154, 0.0, -1.363], [4.154, 4.154, -1.363], [6.231, 8.308, 0.0], [6.231, 4.154, 0.0], [2.077, 0.0, 0.0], [2.077, 4.154, 0.0], [6.231, 6.231, 1.597], [6.231, 2.077, 1.597], [2.077, 6.231, 1.597], [2.077, 2.077, 1.597], [0.0, 6.231, 3.195], [8.308, 2.077, 3.195], [4.154, 6.231, 3.195], [4.154, 2.077, 3.195], [0.0, 0.0, 4.557], [8.308, 4.154, 4.557], [4.154, 0.0, 4.557], [4.154, 4.154, 4.557], [6.217, 8.301, 5.947], [6.215, 4.153, 5.95], [2.092, -0.007, 5.941], [2.093, 4.148, 5.942], [2.16, 2.069, 7.512], [6.134, 2.071, 7.518], [2.156, 6.226, 7.518], [6.141, 6.23, 7.534], [8.302, 2.076, 9.014], [8.31, 6.22, 9.039], [4.143, 2.042, 9.235], [4.139, 6.23, 9.258], [0.039, 8.278, 10.286], [0.063, 4.177, 10.315], [4.157, 4.124, 10.583], [4.128, 8.3, 10.655], [6.37, 4.081, 11.901], [6.4, 0.021, 11.935], [1.971, 4.043, 11.964], [8.307, 2.052, 11.989], [1.87, 0.026, 12.015], [4.443, 2.069, 12.8], [8.248, 5.929, 12.925], [4.15, 0.293, 13.32], [4.269, 3.81, 13.416], [6.46, 6.192, 13.454], [6.11, 2.098, 13.499], [1.95, 2.071, 13.536], [8.292, 4.254, 13.596], [1.653, 6.082, 13.603], [8.247, 0.068, 13.641], [5.155, 7.292, 14.348], [5.154, 5.155, 14.36], [3.04, 7.28, 14.367], [3.049, 5.164, 14.375], [3.068, 1.046, 14.558], [3.055, 3.14, 14.555], [7.157, 3.123, 14.589], [5.138, 1.061, 14.606], [0.967, 3.168, 14.632], [7.217, 7.284, 14.642], [7.163, 1.089, 14.641], [0.957, 7.309, 14.66], [7.224, 5.172, 14.68], [0.989, 1.065, 14.685], [4.098, 6.243, 15.414], [2.017, 4.222, 15.596], [6.113, 4.143, 15.61], [4.109, 2.131, 15.615], [6.138, 0.005, 15.626], [2.065, 0.004, 15.635], [8.229, 2.118, 15.675], [8.271, 6.228, 15.689], [5.097, 5.239, 16.604], [3.094, 5.246, 16.602], [5.096, 7.246, 16.605], [3.105, 7.244, 16.607], [3.044, 3.146, 16.654], [3.069, 1.074, 16.666], [5.125, 1.064, 16.668], [0.996, 3.156, 16.677], [0.996, 1.049, 16.677], [7.181, 5.185, 16.679], [5.12, 3.123, 16.67], [7.184, 1.041, 16.681], [0.989, 5.195, 16.677], [7.178, 3.153, 16.687], [7.201, 7.298, 16.682], [0.992, 7.306, 16.685], [6.144, 6.25, 17.689], [4.09, 4.194, 17.682], [6.163, 2.092, 17.72], [4.097, 0.0, 17.691], [2.042, 6.25, 17.689], [8.248, 4.173, 17.723], [2.017, 2.098, 17.712], [8.248, 0.029, 17.72], [7.201, 5.22, 18.755], [5.12, 3.142, 18.752], [7.207, 1.058, 18.772], [5.129, 7.285, 18.753], [3.059, 5.211, 18.752], [0.984, 3.136, 18.769], [3.062, 1.051, 18.756], [0.989, 7.285, 18.759], [3.061, 3.141, 18.754], [0.987, 1.058, 18.772], [3.061, 7.287, 18.754], [0.989, 5.215, 18.759], [7.206, 3.13, 18.768], [5.122, 1.047, 18.76], [7.202, 7.28, 18.756], [5.126, 5.211, 18.749], [4.094, 6.252, 19.807], [2.02, 4.176, 19.819], [4.09, 2.099, 19.808], [2.023, 0.021, 19.817], [8.252, 6.252, 19.807], [6.167, 4.177, 19.807], [8.253, 2.097, 19.822], [6.171, 0.016, 19.815], [5.128, 5.208, 20.86], [3.053, 3.133, 20.871], [5.13, 1.056, 20.862], [3.056, 7.285, 20.869], [0.984, 5.214, 20.869], [7.213, 3.141, 20.863], [0.988, 1.059, 20.877], [7.216, 7.287, 20.864], [0.987, 3.133, 20.876], [7.215, 1.051, 20.869], [0.986, 7.284, 20.87], [7.217, 5.205, 20.858], [5.129, 3.138, 20.861], [3.054, 1.061, 20.871], [5.131, 7.285, 20.865], [3.056, 5.214, 20.87], [2.019, 6.251, 21.933], [8.254, 4.175, 21.919], [2.02, 2.1, 21.939], [8.264, 0.019, 21.926], [6.175, 6.24, 21.904], [4.093, 4.175, 21.923], [6.174, 2.102, 21.904], [4.086, 0.021, 21.917]]}, "structure_relaxed_in_r2scan": {"lattice_angstrom": [[8.308, 0.0, 0.0], [0.0, 8.308, 0.0], [2.119, -1.915, 39.785]], "species": ["H", "H", "H", "H", "H", "H", "H", "H", "H", "H", "H", "H", "H", "H", "H", "H", "V", "V", "V", "V", "V", "V", "V", "V", "H", "H", "H", "H", "H", "H", "H", "H", "H", "H", "H", "H", "H", "H", "H", "V", "V", "V", "V", "V", "V", "V", "V", "H", "As", "As", "As", "As", "As", "In", "In", "In", "In", "As", "As", "As", "As", "Ga", "Ga", "Ga", "Ga", "As", "As", "As", "As", "In", "In", "In", "In", "As", "As", "As", "As", "Ga", "Ga", "Ga", "Ga", "As", "As", "As", "As", "In", "In", "In", "In", "As", "As", "As", "As", "Ga", "Ga", "Ga", "Ga", "As", "As", "As", "As", "In", "In", "In", "In", "As", "As", "As", "As", "Ga", "Ga", "Ga", "Ga", "As", "As", "As", "V", "As", "H", "H", "V", "V", "V", "V", "V", "V", "V", "V", "H", "H", "H", "H", "H", "H", "H", "H", "H", "H", "H", "H", "H", "H", "V", "V", "V", "V", "V", "V", "V", "V", "H", "H", "H", "H", "H", "H", "H", "H", "H", "H", "H", "H", "H", "H", "H", "H", "V", "V", "V", "V", "V", "V", "V", "V", "H", "H", "H", "H", "H", "H", "H", "H", "H", "H", "H", "H", "H", "H", "H", "H", "V", "V", "V", "V", "V", "V", "V", "V", "H", "H", "H", "H", "H", "H", "H", "H", "H", "H", "H", "H", "H", "H", "H", "H", "V", "V", "V", "V", "V", "V", "V", "V"], "cartesian_positions_angstrom": [[5.103, 0.884, -16.845], [5.087, 3.01, -16.814], [3.021, 3.006, -16.842], [3.014, 0.888, -16.844], [3.042, 5.114, -16.811], [5.078, 5.101, -16.797], [5.082, 7.126, -16.802], [3.034, 7.126, -16.803], [7.198, 7.128, -16.788], [0.927, 7.131, -16.79], [0.922, 5.113, -16.789], [0.943, 0.936, -16.798], [7.177, 0.932, -16.795], [0.946, 2.989, -16.801], [7.166, 2.997, -16.792], [7.184, 5.094, -16.765], [2.009, 4.073, -15.815], [1.988, 8.166, -15.799], [6.135, 8.152, -15.796], [4.071, 1.945, -15.81], [6.08, 4.052, -15.768], [4.062, 6.116, -15.72], [8.214, 6.131, -15.678], [8.216, 1.962, -15.688], [3.147, 3.115, -14.833], [4.992, 0.77, -14.781], [3.079, 0.82, -14.752], [2.97, 7.127, -14.678], [0.961, 5.081, -14.672], [7.034, 2.943, -14.74], [5.142, 7.12, -14.641], [0.938, 7.194, -14.642], [7.125, 5.109, -14.639], [1.081, 2.94, -14.714], [7.045, 1.001, -14.711], [1.064, 0.999, -14.691], [2.984, 5.096, -14.658], [7.154, 7.17, -14.617], [5.123, 5.078, -14.625], [8.196, 3.922, -13.847], [8.197, 0.022, -13.772], [5.675, 2.115, -13.879], [1.929, 6.141, -13.602], [2.347, 2.039, -13.71], [6.172, 6.157, -13.487], [4.024, 8.096, -13.603], [4.06, 4.018, -13.602], [4.036, 2.298, -12.96], [4.025, 6.058, -12.216], [6.233, 0.18, -12.213], [1.807, 0.066, -12.151], [1.638, 3.976, -12.138], [6.416, 3.882, -12.169], [6.249, 6.236, -10.458], [2.035, 2.03, -10.298], [6.244, 2.013, -10.233], [2.064, 6.219, -10.305], [4.126, 2.087, -8.684], [8.266, 6.219, -8.721], [8.312, 2.053, -8.625], [4.193, 6.255, -8.672], [-0.006, -0.029, -7.29], [8.299, 4.156, -7.302], [4.153, -0.007, -7.291], [4.153, 4.188, -7.305], [6.229, 8.312, -5.917], [6.227, 4.151, -5.924], [2.073, -0.004, -5.923], [2.072, 4.158, -5.931], [6.231, 6.231, -4.323], [6.231, 2.077, -4.323], [2.077, 6.231, -4.323], [2.077, 2.077, -4.323], [0.0, 6.231, -2.726], [8.308, 2.077, -2.726], [4.154, 6.231, -2.726], [4.154, 2.077, -2.726], [0.0, 0.0, -1.363], [8.308, 4.154, -1.363], [4.154, 0.0, -1.363], [4.154, 4.154, -1.363], [6.231, 8.308, 0.0], [6.231, 4.154, 0.0], [2.077, 0.0, 0.0], [2.077, 4.154, 0.0], [6.231, 6.231, 1.597], [6.231, 2.077, 1.597], [2.077, 6.231, 1.597], [2.077, 2.077, 1.597], [0.0, 6.231, 3.195], [8.308, 2.077, 3.195], [4.154, 6.231, 3.195], [4.154, 2.077, 3.195], [0.0, 0.0, 4.557], [8.308, 4.154, 4.557], [4.154, 0.0, 4.557], [4.154, 4.154, 4.557], [6.219, 8.305, 5.931], [6.217, 4.152, 5.935], [2.088, 0.0, 5.927], [2.09, 4.15, 5.931], [2.16, 2.073, 7.533], [6.144, 2.072, 7.534], [2.172, 6.231, 7.527], [6.125, 6.23, 7.538], [8.307, 2.075, 9.019], [8.308, 6.228, 9.004], [4.15, 2.047, 9.227], [4.142, 6.248, 9.27], [0.034, 8.261, 10.329], [0.039, 4.19, 10.325], [4.152, 4.128, 10.606], [4.141, 8.319, 10.708], [6.366, 4.115, 11.919], [6.444, 0.026, 12.014], [1.942, 4.052, 11.964], [8.274, 2.061, 12.0], [1.822, 0.035, 12.08], [4.399, 2.092, 12.83], [8.259, 5.935, 12.929], [4.141, 0.221, 13.325], [4.184, 3.93, 13.369], [6.47, 6.21, 13.512], [6.111, 2.145, 13.525], [1.879, 2.109, 13.579], [8.284, 4.275, 13.649], [1.692, 6.103, 13.564], [8.243, 0.213, 13.779], [5.168, 7.313, 14.352], [5.171, 5.147, 14.363], [3.045, 7.302, 14.359], [3.049, 5.174, 14.367], [3.049, 1.051, 14.513], [3.042, 3.172, 14.529], [7.151, 3.16, 14.624], [5.131, 1.062, 14.567], [0.962, 3.205, 14.674], [7.207, 7.354, 14.652], [7.106, 1.171, 14.701], [0.988, 7.34, 14.64], [7.228, 5.206, 14.707], [1.026, 1.132, 14.759], [4.124, 6.248, 15.412], [2.026, 4.258, 15.63], [6.13, 4.189, 15.647], [4.08, 2.136, 15.567], [6.129, 0.039, 15.681], [2.067, 0.024, 15.675], [8.232, 2.15, 15.717], [8.26, 6.29, 15.673], [5.099, 5.271, 16.611], [3.114, 5.278, 16.602], [5.088, 7.251, 16.609], [3.124, 7.246, 16.602], [3.057, 3.167, 16.644], [3.074, 1.114, 16.658], [5.104, 1.116, 16.66], [1.009, 3.196, 16.695], [0.999, 1.078, 16.71], [7.198, 5.234, 16.688], [5.104, 3.135, 16.634], [7.186, 1.073, 16.71], [0.976, 5.241, 16.672], [7.175, 3.192, 16.708], [7.204, 7.329, 16.702], [0.992, 7.33, 16.702], [6.155, 6.281, 17.708], [4.102, 4.202, 17.683], [6.163, 2.128, 17.728], [4.093, 0.036, 17.683], [2.043, 6.271, 17.697], [8.255, 4.203, 17.739], [2.024, 2.127, 17.733], [8.251, 0.053, 17.745], [7.207, 5.251, 18.769], [5.12, 3.171, 18.764], [7.208, 1.096, 18.781], [5.121, 7.314, 18.75], [3.073, 5.235, 18.748], [0.986, 3.163, 18.78], [3.069, 1.078, 18.762], [0.994, 7.302, 18.77], [3.075, 3.17, 18.758], [0.991, 1.09, 18.785], [3.067, 7.31, 18.749], [0.995, 5.247, 18.768], [7.212, 3.161, 18.781], [5.116, 1.08, 18.759], [7.209, 7.303, 18.772], [5.125, 5.237, 18.751], [4.094, 6.274, 19.81], [2.031, 4.199, 19.816], [4.092, 2.126, 19.821], [2.027, 0.043, 19.822], [8.259, 6.27, 19.83], [6.169, 4.208, 19.822], [8.26, 2.126, 19.831], [6.167, 0.043, 19.807], [5.124, 5.229, 20.864], [3.056, 3.167, 20.88], [5.138, 1.088, 20.866], [3.056, 7.31, 20.873], [0.995, 5.232, 20.882], [7.216, 3.176, 20.877], [0.996, 1.084, 20.886], [7.21, 7.312, 20.868], [0.997, 3.17, 20.887], [7.209, 1.081, 20.873], [0.992, 7.316, 20.882], [7.226, 5.222, 20.872], [5.133, 3.169, 20.872], [3.053, 1.089, 20.878], [5.138, 7.307, 20.862], [3.057, 5.238, 20.875], [2.024, 6.272, 21.936], [8.258, 4.203, 21.942], [2.029, 2.134, 21.942], [8.257, 0.043, 21.925], [6.175, 6.242, 21.907], [4.1, 4.205, 21.934], [6.176, 2.14, 21.924], [4.095, 0.043, 21.91]]}}, {"contact_face": "(100)", "contact_strains_percent": [-0.8, -0.8], "area_angstrom2": 86.3, "formula": "H121As46Ga20In20V72", "electron_barrier_eV": -0.15, "hole_barrier_eV": 0.67, "interface_energy_J_per_m2": 1.38, "k_mesh": [4, 4, 1], "largest_force_eV_per_angstrom": 0.071, "relaxation_settled": true, "thickest_mixed_layer_angstrom": 0.1, "contact_atoms": 193, "contact_atoms_over_3.6_angstrom_from_the_semiconductors": 126, "structure_from_the_learned_potential": {"lattice_angstrom": [[4.154, 8.308, 0.0], [-8.308, 4.154, 0.0], [0.381, -1.644, 39.643]], "species": ["H", "H", "H", "H", "H", "H", "H", "H", "H", "H", "H", "H", "H", "H", "H", "H", "H", "H", "H", "H", "V", "V", "V", "V", "V", "V", "V", "V", "V", "V", "H", "H", "H", "H", "H", "H", "H", "H", "H", "H", "H", "H", "H", "H", "H", "H", "V", "V", "V", "V", "V", "V", "V", "V", "V", "H", "V", "H", "H", "H", "H", "As", "As", "As", "As", "As", "As", "In", "In", "In", "In", "In", "As", "As", "As", "As", "As", "Ga", "Ga", "Ga", "Ga", "Ga", "As", "As", "As", "As", "As", "In", "In", "In", "In", "In", "As", "As", "As", "As", "As", "Ga", "Ga", "Ga", "Ga", "Ga", "As", "As", "As", "As", "As", "In", "In", "In", "In", "In", "As", "As", "As", "As", "As", "Ga", "Ga", "Ga", "Ga", "Ga", "As", "As", "As", "As", "As", "In", "In", "In", "In", "In", "As", "As", "As", "As", "As", "Ga", "Ga", "Ga", "Ga", "Ga", "As", "As", "V", "As", "V", "As", "As", "H", "V", "V", "V", "V", "V", "V", "V", "V", "V", "V", "H", "H", "H", "H", "H", "H", "H", "H", "H", "H", "H", "H", "H", "H", "H", "H", "H", "H", "H", "V", "V", "V", "V", "V", "V", "V", "V", "V", "V", "H", "H", "H", "H", "H", "H", "H", "H", "H", "H", "H", "H", "H", "H", "H", "H", "H", "H", "H", "H", "V", "V", "V", "V", "V", "V", "V", "V", "V", "V", "H", "H", "H", "H", "H", "H", "H", "H", "H", "H", "H", "H", "H", "H", "H", "H", "H", "H", "H", "H", "V", "V", "V", "V", "V", "V", "V", "V", "V", "V", "H", "H", "H", "H", "H", "H", "H", "H", "H", "H", "H", "H", "H", "H", "H", "H", "H", "H", "H", "H", "V", "V", "V", "V", "V", "V", "V", "V", "V", "V"], "cartesian_positions_angstrom": [[-4.227, 9.951, -16.769], [-2.573, 11.231, -16.753], [-2.976, 8.295, -16.781], [-1.308, 9.538, -16.771], [-6.333, 5.784, -16.74], [-5.913, 8.676, -16.748], [1.612, 9.105, -16.756], [1.178, 6.196, -16.743], [-3.832, 2.484, -16.748], [-0.075, 7.86, -16.751], [-1.739, 6.637, -16.769], [-3.418, 5.379, -16.759], [-5.096, 4.136, -16.732], [-7.988, 4.557, -16.728], [2.826, 7.447, -16.724], [-4.664, 7.034, -16.738], [-2.177, 3.74, -16.723], [0.703, 3.311, -16.705], [-0.519, 4.949, -16.73], [-0.92, 2.08, -16.687], [-2.773, 9.758, -15.747], [-6.106, 7.212, -15.684], [2.661, 5.97, -15.698], [-0.308, 6.43, -15.704], [-3.619, 3.943, -15.681], [-6.547, 4.363, -15.666], [0.164, 9.294, -15.709], [-3.207, 6.85, -15.715], [3.037, 8.926, -15.656], [-0.825, 3.5, -15.554], [1.163, 6.139, -14.732], [-1.289, 9.603, -14.752], [-2.816, 8.277, -14.72], [-5.851, 8.663, -14.641], [-3.444, 5.39, -14.663], [-2.6, 11.195, -14.656], [-4.224, 9.897, -14.608], [-1.714, 6.702, -14.664], [0.692, 3.189, -14.635], [2.88, 7.404, -14.623], [-5.101, 4.122, -14.602], [-3.824, 2.477, -14.644], [-6.35, 5.809, -14.56], [-0.647, 5.033, -14.554], [1.578, 9.127, -14.621], [-7.997, 4.61, -14.562], [-4.357, 8.149, -13.825], [-2.157, 2.463, -13.868], [0.947, 4.71, -13.655], [1.307, 7.537, -13.65], [-1.092, 8.198, -13.67], [-4.876, 5.606, -13.52], [-3.953, 11.418, -13.504], [-2.135, 5.407, -13.408], [-1.194, 10.929, -13.524], [-3.547, 6.609, -13.02], [0.483, 1.858, -13.413], [-0.397, 9.586, -12.833], [-1.358, 6.76, -12.643], [1.058, 6.124, -12.628], [0.116, 7.919, -12.439], [-2.919, 9.45, -12.255], [-5.997, 7.53, -12.098], [-3.606, 3.77, -12.147], [2.752, 8.84, -12.166], [-0.73, 3.744, -12.134], [-6.511, 4.305, -11.992], [-2.057, 6.027, -10.624], [2.138, 6.279, -10.695], [-2.033, 2.208, -10.17], [-2.152, 10.546, -10.021], [-6.227, 6.105, -9.9], [0.032, 6.236, -8.927], [-3.96, 6.203, -8.695], [-4.34, 10.432, -8.664], [0.02, 10.374, -8.623], [-0.049, 2.078, -8.483], [-4.106, 4.17, -7.252], [-4.144, 8.316, -7.317], [-0.058, -0.035, -7.188], [0.043, 4.266, -7.324], [-0.026, 8.218, -7.361], [-6.219, 4.149, -5.93], [2.097, 4.163, -5.945], [2.003, 8.298, -5.912], [-2.025, 4.168, -5.928], [-2.072, 8.303, -5.958], [-2.077, 10.385, -4.323], [-6.231, 6.231, -4.323], [2.077, 6.231, -4.323], [-2.077, 2.077, -4.323], [-2.077, 6.231, -4.323], [-4.154, 2.077, -2.726], [-4.154, 6.231, -2.726], [-4.154, 10.385, -2.726], [0.0, 2.077, -2.726], [0.0, 6.231, -2.726], [-4.154, 4.154, -1.363], [-4.154, 8.308, -1.363], [0.0, 0.0, -1.363], [0.0, 4.154, -1.363], [0.0, 8.308, -1.363], [-6.231, 4.154, 0.0], [2.077, 4.154, 0.0], [2.077, 8.308, 0.0], [-2.077, 4.154, 0.0], [-2.077, 8.308, 0.0], [-2.077, 10.385, 1.597], [-6.231, 6.231, 1.597], [2.077, 6.231, 1.597], [-2.077, 2.077, 1.597], [-2.077, 6.231, 1.597], [-4.154, 2.077, 3.195], [-4.154, 6.231, 3.195], [-4.154, 10.385, 3.195], [0.0, 2.077, 3.195], [0.0, 6.231, 3.195], [-4.154, 4.154, 4.557], [-4.154, 8.308, 4.557], [0.0, 0.0, 4.557], [0.0, 4.154, 4.557], [0.0, 8.308, 4.557], [-6.231, 4.187, 5.88], [2.025, 4.188, 5.91], [2.028, 8.348, 5.997], [-2.05, 4.126, 5.988], [-2.011, 8.236, 5.922], [-1.739, 10.39, 7.347], [-6.415, 6.261, 7.456], [1.855, 6.229, 7.541], [-1.827, 6.199, 7.605], [-2.207, 2.097, 7.688], [-4.039, 10.237, 8.583], [-4.17, 6.236, 8.785], [-0.058, 2.108, 9.286], [0.099, 6.188, 9.562], [-0.134, 10.294, 9.438], [-4.116, 12.25, 9.782], [-4.003, 8.29, 9.979], [-4.262, 4.276, 10.189], [0.405, 7.715, 11.646], [0.067, 4.692, 11.669], [-2.331, 8.286, 11.836], [-5.897, 5.379, 11.911], [-1.995, 11.01, 11.978], [-5.392, 8.555, 11.961], [-0.109, 1.83, 11.954], [3.532, 7.48, 12.001], [-2.718, 4.936, 11.979], [-1.917, 2.076, 12.225], [-4.05, 6.771, 13.282], [1.778, 6.12, 13.356], [1.37, 3.087, 13.36], [-1.241, 6.444, 13.378], [-0.766, 9.393, 13.431], [-3.698, 9.781, 13.425], [2.107, 8.992, 13.408], [-4.505, 3.89, 13.441], [-1.514, 3.364, 13.435], [-7.374, 4.35, 13.638], [0.265, 6.247, 14.398], [1.536, 4.619, 14.416], [-1.355, 4.94, 14.426], [-3.868, 8.248, 14.438], [-0.988, 7.884, 14.452], [-5.457, 7.029, 14.456], [0.695, 9.17, 14.469], [-2.657, 6.634, 14.462], [-2.993, 3.662, 14.466], [-4.269, 5.393, 14.474], [-0.074, 3.325, 14.473], [1.929, 7.52, 14.481], [-5.154, 10.003, 14.498], [-2.227, 9.542, 14.505], [-0.643, 0.432, 14.536], [-4.682, 2.48, 14.53], [-7.141, 5.867, 14.558], [-3.49, 11.162, 14.581], [-5.871, 4.15, 14.587], [0.099, 4.792, 15.483], [0.472, 7.682, 15.511], [-5.322, 8.518, 15.52], [-3.204, 2.268, 15.524], [-2.43, 8.084, 15.528], [-2.808, 5.173, 15.526], [-0.36, 1.887, 15.535], [-5.694, 5.629, 15.569], [3.362, 7.278, 15.578], [-1.997, 10.986, 15.584], [0.286, 6.231, 16.566], [1.535, 4.573, 16.569], [-1.352, 4.978, 16.567], [-3.875, 8.304, 16.582], [-0.968, 7.892, 16.576], [-0.111, 3.344, 16.572], [0.696, 9.122, 16.581], [-2.62, 6.63, 16.58], [-3.025, 3.729, 16.585], [-1.786, 2.07, 16.583], [-7.185, 5.822, 16.591], [-4.245, 5.39, 16.594], [1.907, 7.488, 16.594], [-5.515, 7.083, 16.594], [-4.672, 2.484, 16.593], [-5.12, 9.955, 16.595], [-0.549, 0.428, 16.603], [-2.214, 9.522, 16.598], [-5.935, 4.157, 16.607], [-3.47, 11.216, 16.608], [-3.668, 9.76, 17.639], [-4.064, 6.852, 17.638], [-4.484, 3.941, 17.641], [-0.755, 9.344, 17.634], [1.731, 6.024, 17.63], [1.33, 3.123, 17.628], [-7.397, 4.37, 17.642], [-1.165, 6.434, 17.623], [-1.568, 3.53, 17.622], [2.15, 8.938, 17.637], [-2.206, 9.558, 18.692], [-2.611, 6.643, 18.689], [-3.023, 3.734, 18.684], [0.699, 9.141, 18.69], [-5.12, 9.97, 18.694], [-5.524, 7.058, 18.689], [-5.94, 4.154, 18.694], [0.285, 6.232, 18.686], [-0.12, 3.32, 18.687], [-0.546, 0.421, 18.696], [-1.784, 2.079, 18.69], [1.952, 7.475, 18.691], [1.54, 4.569, 18.686], [-7.187, 5.823, 18.695], [-4.697, 2.487, 18.694], [-0.955, 7.887, 18.686], [-1.366, 4.98, 18.682], [-3.452, 11.216, 18.695], [-3.866, 8.303, 18.692], [-4.276, 5.394, 18.694], [-5.321, 8.512, 19.747], [-5.735, 5.607, 19.748], [-1.999, 11.016, 19.749], [-2.408, 8.105, 19.741], [0.086, 4.777, 19.74], [-0.335, 1.874, 19.754], [3.404, 7.274, 19.748], [-2.82, 5.19, 19.743], [-3.239, 2.288, 19.744], [0.502, 7.688, 19.745], [-3.859, 8.31, 20.795], [-4.277, 5.393, 20.795], [-4.695, 2.497, 20.795], [-0.95, 7.903, 20.789], [1.538, 4.563, 20.795], [-7.188, 5.815, 20.809], [-3.45, 11.227, 20.807], [-1.364, 4.982, 20.792], [-1.786, 2.079, 20.802], [1.954, 7.478, 20.805], [0.714, 9.139, 20.8], [0.31, 6.227, 20.792], [-0.119, 3.324, 20.804], [-0.539, 0.417, 20.809], [-2.202, 9.558, 20.796], [-2.609, 6.646, 20.79], [-3.032, 3.737, 20.8], [-5.103, 9.967, 20.797], [-5.525, 7.059, 20.796], [-5.952, 4.158, 20.809], [1.334, 3.116, 21.853], [-7.41, 4.374, 21.876], [-3.651, 9.772, 21.853], [-4.07, 6.849, 21.845], [-1.574, 3.528, 21.848], [2.17, 8.941, 21.86], [1.757, 6.012, 21.857], [-4.492, 3.949, 21.854], [-0.744, 9.36, 21.848], [-1.145, 6.446, 21.834]]}, "structure_relaxed_in_r2scan": {"lattice_angstrom": [[4.154, 8.308, 0.0], [-8.308, 4.154, 0.0], [0.389, -1.645, 39.644]], "species": ["H", "H", "H", "H", "H", "H", "H", "H", "H", "H", "H", "H", "H", "H", "H", "H", "H", "H", "H", "H", "V", "V", "V", "V", "V", "V", "V", "V", "V", "V", "H", "H", "H", "H", "H", "H", "H", "H", "H", "H", "H", "H", "H", "H", "H", "H", "V", "V", "V", "V", "V", "V", "V", "V", "V", "H", "V", "H", "H", "H", "H", "As", "As", "As", "As", "As", "As", "In", "In", "In", "In", "In", "As", "As", "As", "As", "As", "Ga", "Ga", "Ga", "Ga", "Ga", "As", "As", "As", "As", "As", "In", "In", "In", "In", "In", "As", "As", "As", "As", "As", "Ga", "Ga", "Ga", "Ga", "Ga", "As", "As", "As", "As", "As", "In", "In", "In", "In", "In", "As", "As", "As", "As", "As", "Ga", "Ga", "Ga", "Ga", "Ga", "As", "As", "As", "As", "As", "In", "In", "In", "In", "In", "As", "As", "As", "As", "As", "Ga", "Ga", "Ga", "Ga", "Ga", "As", "As", "V", "As", "V", "As", "As", "H", "V", "V", "V", "V", "V", "V", "V", "V", "V", "V", "H", "H", "H", "H", "H", "H", "H", "H", "H", "H", "H", "H", "H", "H", "H", "H", "H", "H", "H", "V", "V", "V", "V", "V", "V", "V", "V", "V", "V", "H", "H", "H", "H", "H", "H", "H", "H", "H", "H", "H", "H", "H", "H", "H", "H", "H", "H", "H", "H", "V", "V", "V", "V", "V", "V", "V", "V", "V", "V", "H", "H", "H", "H", "H", "H", "H", "H", "H", "H", "H", "H", "H", "H", "H", "H", "H", "H", "H", "H", "V", "V", "V", "V", "V", "V", "V", "V", "V", "V", "H", "H", "H", "H", "H", "H", "H", "H", "H", "H", "H", "H", "H", "H", "H", "H", "H", "H", "H", "H", "V", "V", "V", "V", "V", "V", "V", "V", "V", "V"], "cartesian_positions_angstrom": [[-4.251, 9.95, -16.758], [-2.582, 11.245, -16.75], [-2.98, 8.3, -16.782], [-1.303, 9.548, -16.76], [-6.344, 5.772, -16.724], [-5.927, 8.66, -16.734], [1.618, 9.095, -16.746], [1.176, 6.197, -16.746], [-3.847, 2.501, -16.74], [-0.064, 7.883, -16.734], [-1.731, 6.654, -16.763], [-3.43, 5.39, -16.743], [-5.11, 4.134, -16.72], [-7.991, 4.551, -16.713], [2.818, 7.445, -16.707], [-4.659, 7.027, -16.714], [-2.189, 3.752, -16.702], [0.686, 3.296, -16.682], [-0.545, 4.947, -16.705], [-0.918, 2.075, -16.667], [-2.79, 9.779, -15.758], [-6.121, 7.192, -15.676], [2.638, 5.952, -15.685], [-0.297, 6.431, -15.726], [-3.643, 3.955, -15.691], [-6.56, 4.356, -15.645], [0.183, 9.322, -15.706], [-3.184, 6.861, -15.717], [3.05, 8.914, -15.658], [-0.816, 3.508, -15.568], [1.157, 6.181, -14.717], [-1.299, 9.642, -14.749], [-2.763, 8.304, -14.729], [-5.821, 8.622, -14.642], [-3.422, 5.394, -14.65], [-2.605, 11.204, -14.618], [-4.209, 9.899, -14.578], [-1.68, 6.719, -14.649], [0.694, 3.176, -14.624], [2.881, 7.408, -14.606], [-5.1, 4.145, -14.596], [-3.797, 2.509, -14.636], [-6.339, 5.801, -14.525], [-0.662, 5.046, -14.58], [1.6, 9.118, -14.611], [-8.0, 4.64, -14.52], [-4.283, 8.122, -13.836], [-2.166, 2.415, -13.804], [0.943, 4.709, -13.744], [1.345, 7.567, -13.625], [-1.102, 8.233, -13.691], [-4.846, 5.601, -13.54], [-3.974, 11.437, -13.511], [-2.108, 5.438, -13.433], [-1.171, 10.976, -13.556], [-3.515, 6.609, -12.982], [0.507, 1.888, -13.385], [-0.333, 9.606, -12.902], [-1.438, 6.829, -12.61], [1.076, 6.101, -12.684], [0.102, 7.933, -12.455], [-2.886, 9.44, -12.263], [-5.938, 7.641, -12.097], [-3.575, 3.757, -12.111], [2.783, 8.853, -12.142], [-0.688, 3.78, -12.134], [-6.492, 4.287, -11.979], [-2.064, 6.028, -10.62], [2.118, 6.154, -10.721], [-2.048, 2.215, -10.175], [-2.16, 10.546, -10.019], [-6.263, 6.133, -9.966], [0.024, 6.218, -8.891], [-4.003, 6.193, -8.7], [-4.347, 10.427, -8.637], [0.008, 10.35, -8.6], [-0.053, 2.079, -8.47], [-4.119, 4.156, -7.264], [-4.149, 8.309, -7.326], [-0.061, -0.038, -7.189], [0.034, 4.259, -7.315], [-0.039, 8.205, -7.353], [-6.224, 4.149, -5.921], [2.094, 4.159, -5.933], [1.998, 8.3, -5.904], [-2.039, 4.165, -5.922], [-2.086, 8.299, -5.943], [-2.077, 10.385, -4.323], [-6.231, 6.231, -4.323], [2.077, 6.231, -4.323], [-2.077, 2.077, -4.323], [-2.077, 6.231, -4.323], [-4.154, 2.077, -2.726], [-4.154, 6.231, -2.726], [-4.154, 10.385, -2.726], [0.0, 2.077, -2.726], [0.0, 6.231, -2.726], [-4.154, 4.154, -1.363], [-4.154, 8.308, -1.363], [0.0, 0.0, -1.363], [0.0, 4.154, -1.363], [0.0, 8.308, -1.363], [-6.231, 4.154, 0.0], [2.077, 4.154, 0.0], [2.077, 8.308, 0.0], [-2.077, 4.154, 0.0], [-2.077, 8.308, 0.0], [-2.077, 10.385, 1.597], [-6.231, 6.231, 1.597], [2.077, 6.231, 1.597], [-2.077, 2.077, 1.597], [-2.077, 6.231, 1.597], [-4.154, 2.077, 3.195], [-4.154, 6.231, 3.195], [-4.154, 10.385, 3.195], [0.0, 2.077, 3.195], [0.0, 6.231, 3.195], [-4.154, 4.154, 4.557], [-4.154, 8.308, 4.557], [0.0, 0.0, 4.557], [0.0, 4.154, 4.557], [0.0, 8.308, 4.557], [-6.234, 4.187, 5.87], [2.028, 4.182, 5.903], [2.038, 8.35, 5.978], [-2.052, 4.141, 5.969], [-2.022, 8.251, 5.905], [-1.737, 10.397, 7.359], [-6.413, 6.251, 7.464], [1.837, 6.229, 7.544], [-1.811, 6.22, 7.599], [-2.205, 2.108, 7.676], [-4.045, 10.207, 8.569], [-4.16, 6.233, 8.765], [-0.063, 2.118, 9.273], [0.085, 6.238, 9.561], [-0.117, 10.277, 9.416], [-4.216, 12.246, 9.749], [-4.019, 8.275, 10.022], [-4.243, 4.268, 10.189], [0.42, 7.742, 11.686], [0.066, 4.689, 11.644], [-2.289, 8.298, 11.836], [-5.922, 5.354, 11.908], [-1.96, 10.952, 11.988], [-5.419, 8.548, 11.979], [-0.116, 1.875, 11.963], [3.549, 7.502, 12.023], [-2.722, 4.921, 11.987], [-1.931, 2.095, 12.19], [-4.066, 6.766, 13.268], [1.794, 6.132, 13.367], [1.339, 3.086, 13.388], [-1.256, 6.429, 13.422], [-0.777, 9.422, 13.448], [-3.685, 9.774, 13.434], [2.101, 9.03, 13.416], [-4.501, 3.876, 13.452], [-1.504, 3.347, 13.426], [-7.381, 4.378, 13.68], [0.279, 6.252, 14.383], [1.539, 4.634, 14.404], [-1.35, 4.932, 14.416], [-3.866, 8.243, 14.402], [-0.987, 7.884, 14.436], [-5.46, 7.031, 14.431], [0.697, 9.191, 14.461], [-2.68, 6.628, 14.44], [-2.983, 3.642, 14.449], [-4.259, 5.389, 14.445], [-0.082, 3.322, 14.49], [1.931, 7.537, 14.461], [-5.139, 10.01, 14.475], [-2.242, 9.531, 14.506], [-0.651, 0.444, 14.539], [-4.683, 2.491, 14.546], [-7.136, 5.882, 14.566], [-3.496, 11.168, 14.565], [-5.867, 4.164, 14.573], [0.101, 4.803, 15.511], [0.474, 7.691, 15.51], [-5.316, 8.522, 15.508], [-3.22, 2.276, 15.545], [-2.433, 8.074, 15.533], [-2.798, 5.162, 15.517], [-0.331, 1.868, 15.548], [-5.683, 5.628, 15.578], [3.37, 7.277, 15.587], [-2.011, 11.0, 15.565], [0.289, 6.243, 16.56], [1.544, 4.58, 16.563], [-1.354, 4.97, 16.569], [-3.877, 8.303, 16.57], [-0.968, 7.893, 16.571], [-0.107, 3.343, 16.57], [0.698, 9.129, 16.58], [-2.616, 6.617, 16.563], [-3.019, 3.728, 16.586], [-1.779, 2.068, 16.564], [-7.171, 5.827, 16.597], [-4.232, 5.388, 16.586], [1.91, 7.493, 16.587], [-5.513, 7.093, 16.582], [-4.682, 2.49, 16.588], [-5.12, 9.955, 16.583], [-0.548, 0.428, 16.607], [-2.214, 9.53, 16.584], [-5.93, 4.159, 16.607], [-3.468, 11.21, 16.608], [-3.669, 9.753, 17.635], [-4.061, 6.85, 17.626], [-4.481, 3.949, 17.645], [-0.757, 9.342, 17.63], [1.738, 6.03, 17.624], [1.342, 3.13, 17.631], [-7.39, 4.365, 17.641], [-1.163, 6.43, 17.619], [-1.569, 3.522, 17.628], [2.157, 8.933, 17.64], [-2.207, 9.555, 18.688], [-2.611, 6.638, 18.684], [-3.022, 3.734, 18.691], [0.698, 9.138, 18.69], [-5.118, 9.971, 18.69], [-5.518, 7.061, 18.688], [-5.937, 4.157, 18.699], [0.287, 6.232, 18.684], [-0.118, 3.319, 18.69], [-0.542, 0.417, 18.7], [-1.785, 2.077, 18.695], [1.953, 7.477, 18.691], [1.539, 4.577, 18.686], [-7.186, 5.826, 18.694], [-4.699, 2.488, 18.692], [-0.954, 7.884, 18.682], [-1.367, 4.979, 18.683], [-3.454, 11.212, 18.694], [-3.869, 8.301, 18.688], [-4.276, 5.402, 18.695], [-5.321, 8.513, 19.745], [-5.735, 5.613, 19.755], [-1.997, 11.009, 19.753], [-2.41, 8.098, 19.742], [0.088, 4.773, 19.748], [-0.333, 1.869, 19.76], [3.406, 7.268, 19.756], [-2.821, 5.189, 19.747], [-3.242, 2.281, 19.753], [0.503, 7.686, 19.745], [-3.865, 8.303, 20.804], [-4.279, 5.391, 20.806], [-4.7, 2.5, 20.8], [-0.949, 7.905, 20.786], [1.537, 4.552, 20.806], [-7.194, 5.807, 20.816], [-3.447, 11.223, 20.814], [-1.366, 4.987, 20.796], [-1.788, 2.08, 20.818], [1.956, 7.483, 20.817], [0.719, 9.135, 20.809], [0.316, 6.229, 20.793], [-0.128, 3.324, 20.81], [-0.542, 0.416, 20.821], [-2.211, 9.555, 20.8], [-2.611, 6.646, 20.8], [-3.04, 3.741, 20.804], [-5.104, 9.96, 20.803], [-5.534, 7.064, 20.813], [-5.956, 4.153, 20.811], [1.314, 3.1, 21.868], [-7.404, 4.36, 21.88], [-3.655, 9.764, 21.865], [-4.074, 6.844, 21.861], [-1.582, 3.541, 21.855], [2.17, 8.942, 21.88], [1.764, 6.004, 21.855], [-4.502, 3.939, 21.858], [-0.748, 9.358, 21.84], [-1.131, 6.452, 21.832]]}}, {"contact_face": "(110)", "contact_strains_percent": [5.2, -0.8], "area_angstrom2": 51.8, "formula": "H62As27Ga12In12V36", "electron_barrier_eV": -0.11, "hole_barrier_eV": 0.62, "interface_energy_J_per_m2": 1.08, "rough_electron_barriers_at_the_semiconductors_upper_and_lower_faces_from_the_field_in_its_middle_eV": [-0.19, -0.02], "k_mesh": [6, 4, 1], "largest_force_eV_per_angstrom": 0.098, "relaxation_settled": true, "thickest_mixed_layer_angstrom": 0.0, "contact_atoms": 98, "contact_atoms_over_3.6_angstrom_from_the_semiconductors": 62, "structure_from_the_learned_potential": {"lattice_angstrom": [[4.154, 4.154, 0.0], [-8.308, 4.154, 0.0], [0.495, 0.018, 37.642]], "species": ["H", "H", "H", "H", "V", "V", "V", "V", "H", "H", "H", "H", "H", "H", "H", "V", "H", "V", "H", "H", "H", "H", "V", "V", "V", "H", "V", "V", "H", "V", "H", "As", "As", "As", "In", "In", "In", "As", "As", "As", "Ga", "Ga", "Ga", "As", "As", "As", "In", "In", "In", "As", "As", "As", "Ga", "Ga", "Ga", "As", "As", "As", "In", "In", "In", "As", "As", "As", "Ga", "Ga", "Ga", "As", "As", "As", "In", "In", "In", "As", "As", "As", "Ga", "Ga", "Ga", "As", "As", "As", "H", "V", "H", "V", "H", "V", "V", "V", "V", "H", "H", "H", "H", "H", "V", "V", "H", "H", "H", "H", "H", "H", "H", "V", "V", "V", "V", "H", "H", "H", "H", "H", "H", "H", "H", "V", "V", "V", "V", "H", "H", "H", "H", "H", "H", "H", "H", "V", "V", "V", "V", "H", "H", "H", "H", "H", "H", "H", "H", "V", "V", "V", "V", "H", "H", "H", "H"], "cartesian_positions_angstrom": [[0.716, 4.961, -15.939], [2.311, 3.35, -15.938], [-1.371, 2.894, -15.927], [0.251, 1.258, -15.923], [-4.163, 7.753, -15.863], [-1.103, 4.705, -15.851], [-3.175, 2.626, -15.864], [-6.245, 5.674, -15.871], [-4.432, 5.941, -15.825], [-4.985, 2.36, -15.801], [-2.92, 4.439, -15.803], [-6.497, 3.854, -15.776], [-0.896, 0.317, -14.588], [-0.25, 3.833, -14.542], [1.203, 2.399, -14.559], [-0.555, 2.067, -14.532], [-2.322, 1.767, -14.532], [1.507, 4.159, -14.519], [-1.883, 5.465, -14.355], [-3.377, 6.986, -14.348], [-3.906, 3.389, -14.334], [-5.466, 4.904, -14.349], [-3.677, 5.191, -14.278], [-5.723, 3.115, -14.226], [-4.498, 7.753, -13.208], [0.213, 1.266, -13.183], [-0.872, 4.617, -13.121], [-6.241, 5.976, -13.167], [-1.222, 2.803, -13.061], [-3.007, 2.421, -13.05], [-4.805, 2.219, -12.852], [1.391, 4.158, -12.049], [-3.107, 4.572, -11.9], [-6.617, 3.863, -11.882], [-2.012, 2.22, -10.432], [-6.066, 6.16, -10.355], [-1.988, 6.183, -10.057], [0.067, 2.086, -8.788], [-3.996, 2.072, -8.646], [-4.148, 6.242, -8.58], [-4.162, 4.144, -7.243], [-0.029, 0.053, -7.301], [0.021, 4.124, -7.318], [-6.256, 4.155, -5.932], [2.068, 4.157, -5.93], [-2.055, 4.15, -5.938], [-2.077, 6.231, -4.323], [2.077, 2.077, -4.323], [-2.077, 2.077, -4.323], [0.0, 6.231, -2.726], [-4.154, 6.231, -2.726], [0.0, 2.077, -2.726], [-4.154, 4.154, -1.363], [0.0, 0.0, -1.363], [0.0, 4.154, -1.363], [-6.231, 4.154, 0.0], [2.077, 4.154, 0.0], [-2.077, 4.154, 0.0], [-2.077, 6.231, 1.597], [2.077, 2.077, 1.597], [-2.077, 2.077, 1.597], [0.0, 6.231, 3.195], [-4.154, 6.231, 3.195], [0.0, 2.077, 3.195], [-4.154, 4.154, 4.557], [0.0, 0.0, 4.557], [0.0, 4.154, 4.557], [-6.238, 4.175, 5.943], [2.079, 4.151, 5.927], [-2.072, 4.122, 5.939], [-2.09, 6.223, 7.475], [2.002, 2.104, 7.537], [-2.006, 2.044, 7.54], [0.018, 6.157, 9.051], [-4.188, 6.292, 9.066], [0.002, 2.064, 9.277], [-4.161, 4.144, 10.228], [-0.084, 4.192, 10.585], [-4.059, 8.251, 10.611], [-2.396, 4.305, 11.923], [-5.828, 3.877, 12.006], [2.041, 4.217, 12.127], [-4.054, 6.13, 12.909], [-3.848, 7.916, 13.156], [0.719, 1.415, 13.19], [-0.332, 4.615, 13.226], [-0.847, 2.816, 13.266], [-5.788, 5.986, 13.321], [-2.654, 2.319, 13.345], [-3.166, 5.226, 14.315], [-5.256, 3.115, 14.368], [-1.368, 5.477, 14.406], [-2.89, 7.039, 14.435], [-3.472, 3.434, 14.457], [-4.968, 4.907, 14.475], [-0.37, 0.319, 14.628], [2.016, 4.17, 14.621], [-0.066, 2.086, 14.636], [0.261, 3.849, 14.662], [1.68, 2.428, 14.699], [-1.807, 1.75, 14.722], [-2.438, 4.465, 15.877], [-5.998, 3.872, 15.906], [-3.919, 5.962, 15.905], [-4.51, 2.371, 15.928], [-0.622, 4.712, 15.961], [-5.736, 5.699, 15.973], [-3.662, 7.777, 15.971], [-2.695, 2.644, 15.977], [-0.877, 2.899, 16.034], [2.821, 3.376, 16.047], [0.753, 1.274, 16.039], [1.207, 4.958, 16.05], [-2.899, 7.009, 17.418], [-1.881, 1.831, 17.428], [-4.975, 4.925, 17.421], [0.191, 3.912, 17.421], [-0.059, 2.091, 17.433], [-3.178, 5.21, 17.388], [2.015, 4.169, 17.456], [-5.256, 3.132, 17.403], [-0.318, 0.268, 17.426], [-3.462, 3.415, 17.424], [1.759, 2.348, 17.428], [-1.381, 5.483, 17.414], [0.736, 1.293, 18.877], [-2.407, 4.436, 18.87], [2.821, 3.363, 18.876], [-4.486, 2.36, 18.88], [-0.589, 4.694, 18.872], [-3.688, 7.799, 18.872], [-2.663, 2.619, 18.879], [-5.767, 5.719, 18.879], [-0.859, 2.889, 18.875], [-3.946, 5.974, 18.872], [1.208, 4.973, 18.876], [-6.024, 3.898, 18.883], [0.192, 3.916, 20.327], [-2.893, 7.001, 20.329], [-1.884, 1.836, 20.326], [-4.972, 4.921, 20.33], [-5.252, 3.128, 20.362], [-0.064, 2.096, 20.318], [-3.174, 5.207, 20.346], [2.013, 4.171, 20.296], [-1.376, 5.48, 20.336], [-0.322, 0.272, 20.323], [-3.45, 3.406, 20.334], [1.753, 2.35, 20.323]]}, "structure_relaxed_in_r2scan": {"lattice_angstrom": [[4.154, 4.154, 0.0], [-8.308, 4.154, 0.0], [0.626, 0.018, 37.614]], "species": ["H", "H", "H", "H", "V", "V", "V", "V", "H", "H", "H", "H", "H", "H", "H", "V", "H", "V", "H", "H", "H", "H", "V", "V", "V", "H", "V", "V", "H", "V", "H", "As", "As", "As", "In", "In", "In", "As", "As", "As", "Ga", "Ga", "Ga", "As", "As", "As", "In", "In", "In", "As", "As", "As", "Ga", "Ga", "Ga", "As", "As", "As", "In", "In", "In", "As", "As", "As", "Ga", "Ga", "Ga", "As", "As", "As", "In", "In", "In", "As", "As", "As", "Ga", "Ga", "Ga", "As", "As", "As", "H", "V", "H", "V", "H", "V", "V", "V", "V", "H", "H", "H", "H", "H", "V", "V", "H", "H", "H", "H", "H", "H", "H", "V", "V", "V", "V", "H", "H", "H", "H", "H", "H", "H", "H", "V", "V", "V", "V", "H", "H", "H", "H", "H", "H", "H", "H", "V", "V", "V", "V", "H", "H", "H", "H", "H", "H", "H", "H", "V", "V", "V", "V", "H", "H", "H", "H"], "cartesian_positions_angstrom": [[0.576, 4.974, -15.884], [2.198, 3.352, -15.877], [-1.503, 2.903, -15.878], [0.131, 1.261, -15.843], [-4.293, 7.773, -15.79], [-1.228, 4.694, -15.791], [-3.298, 2.623, -15.806], [-6.37, 5.681, -15.779], [-4.557, 5.956, -15.768], [-5.113, 2.35, -15.731], [-3.042, 4.439, -15.758], [-6.627, 3.86, -15.712], [-1.014, 0.283, -14.429], [-0.416, 3.896, -14.394], [1.073, 2.409, -14.464], [-0.707, 2.091, -14.475], [-2.492, 1.789, -14.437], [1.363, 4.179, -14.487], [-1.993, 5.42, -14.259], [-3.553, 6.99, -14.253], [-4.045, 3.383, -14.293], [-5.606, 4.897, -14.261], [-3.805, 5.19, -14.289], [-5.866, 3.084, -14.206], [-4.717, 7.615, -12.999], [0.004, 1.294, -13.054], [-1.105, 4.593, -12.917], [-6.464, 5.885, -13.035], [-1.416, 2.766, -12.945], [-3.21, 2.464, -12.988], [-5.0, 2.222, -12.776], [1.182, 4.224, -11.984], [-3.43, 4.586, -11.806], [-6.824, 3.852, -11.752], [-1.953, 2.261, -10.431], [-5.853, 6.219, -10.372], [-1.867, 6.099, -10.134], [0.166, 2.084, -8.812], [-3.936, 2.084, -8.605], [-4.005, 6.226, -8.536], [-4.116, 4.142, -7.22], [0.036, 0.062, -7.313], [0.081, 4.109, -7.328], [-6.216, 4.161, -5.914], [2.124, 4.154, -5.929], [-2.003, 4.149, -5.926], [-2.077, 6.231, -4.323], [2.077, 2.077, -4.323], [-2.077, 2.077, -4.323], [0.0, 6.231, -2.726], [-4.154, 6.231, -2.726], [0.0, 2.077, -2.726], [-4.154, 4.154, -1.363], [0.0, 0.0, -1.363], [0.0, 4.154, -1.363], [-6.231, 4.154, 0.0], [2.077, 4.154, 0.0], [-2.077, 4.154, 0.0], [-2.077, 6.231, 1.597], [2.077, 2.077, 1.597], [-2.077, 2.077, 1.597], [0.0, 6.231, 3.195], [-4.154, 6.231, 3.195], [0.0, 2.077, 3.195], [-4.154, 4.154, 4.557], [0.0, 0.0, 4.557], [0.0, 4.154, 4.557], [-6.238, 4.18, 5.925], [2.077, 4.158, 5.914], [-2.073, 4.13, 5.92], [-2.09, 6.228, 7.473], [1.998, 2.107, 7.535], [-2.004, 2.056, 7.536], [0.016, 6.175, 9.043], [-4.188, 6.318, 9.059], [-0.002, 2.08, 9.271], [-4.168, 4.168, 10.232], [-0.061, 4.224, 10.603], [-4.064, 8.26, 10.652], [-2.43, 4.257, 11.937], [-5.748, 3.827, 12.069], [2.027, 4.159, 12.14], [-3.958, 6.178, 12.835], [-3.766, 7.936, 13.152], [0.748, 1.443, 13.131], [-0.425, 4.551, 13.194], [-0.88, 2.728, 13.236], [-5.682, 6.037, 13.248], [-2.825, 2.232, 13.281], [-3.194, 5.262, 14.398], [-5.241, 3.104, 14.462], [-1.379, 5.468, 14.422], [-2.884, 7.068, 14.466], [-3.461, 3.422, 14.487], [-4.991, 4.948, 14.508], [-0.348, 0.294, 14.612], [2.018, 4.146, 14.664], [-0.06, 2.072, 14.655], [0.249, 3.849, 14.65], [1.729, 2.381, 14.663], [-1.851, 1.762, 14.662], [-2.438, 4.469, 15.905], [-5.988, 3.882, 15.951], [-3.926, 5.97, 15.939], [-4.497, 2.369, 15.968], [-0.609, 4.709, 15.99], [-5.744, 5.7, 16.022], [-3.661, 7.782, 16.011], [-2.677, 2.645, 16.003], [-0.876, 2.902, 16.045], [2.829, 3.365, 16.086], [0.762, 1.269, 16.062], [1.212, 4.966, 16.081], [-2.894, 7.008, 17.449], [-1.881, 1.834, 17.455], [-4.966, 4.925, 17.452], [0.192, 3.917, 17.45], [-0.06, 2.092, 17.456], [-3.167, 5.208, 17.417], [2.018, 4.166, 17.497], [-5.252, 3.136, 17.44], [-0.31, 0.267, 17.464], [-3.454, 3.418, 17.441], [1.762, 2.35, 17.465], [-1.374, 5.489, 17.438], [0.744, 1.287, 18.902], [-2.406, 4.44, 18.899], [2.831, 3.357, 18.912], [-4.487, 2.362, 18.916], [-0.592, 4.699, 18.899], [-3.676, 7.792, 18.909], [-2.672, 2.627, 18.897], [-5.752, 5.71, 18.905], [-0.857, 2.897, 18.901], [-3.936, 5.976, 18.906], [1.206, 4.983, 18.907], [-6.014, 3.898, 18.919], [0.193, 3.919, 20.353], [-2.897, 7.008, 20.377], [-1.88, 1.842, 20.343], [-4.97, 4.929, 20.377], [-5.257, 3.132, 20.405], [-0.05, 2.095, 20.346], [-3.166, 5.202, 20.378], [2.016, 4.174, 20.323], [-1.367, 5.482, 20.369], [-0.309, 0.275, 20.358], [-3.452, 3.41, 20.364], [1.773, 2.346, 20.362]]}}], "notes_on_the_results": {"notes": ["in cells 1, 2 and 3 the two interfaces together are rich in the semiconductor's anions, as the search could choose among a face's endings and add atoms; a real contact with fewer to draw on could have another barrier", "at electron barriers under 0.17 eV the Fermi level is inside r²SCAN's own conduction band, whose electrons may hold the barrier up", "the search could add or remove atoms at the chemical potentials given, as if from a reservoir, and the interface energy includes what that gained; had the two crystals been their only source, with pure elements left over or the alloy's proportions shifted, the same cells would give 1.73 J/m², or less if those elements reacted in turn", "along (001) this ordered alloy is a stack of pure planes, and the search tried only three of each face's four endings, so which parent compound's layer meets the contact, and a surplus of up to a plane, may come from that limit or from only a slight preference", "the calculated gap is 0.2 to 0.4 eV narrower than the measured one"]}, "run_times": ["structure search with the learned potential PET-MAD, 5 runs (149 to 279 atoms): 729 to 1,681 s each on 16 vCPUs (AMD EPYC, Intel Xeon).", "r²SCAN relaxation in our DFT code, 2 runs (149 to 222 atoms): 336 to 627 s each on 16 vCPUs (AMD EPYC).", "r²SCAN single point in our DFT code (222 atoms): 632 s on 60 vCPUs (Intel Xeon).", "r²SCAN relaxation in our DFT code (279 atoms): 222 s on 60 vCPUs (AMD EPYC).", "r²SCAN single point in our DFT code (279 atoms): 224 s on 60 vCPUs (Intel Xeon).", "r²SCAN single point in our DFT code (149 atoms): 667 s on 16 vCPUs (Intel Xeon)."]}